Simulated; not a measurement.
{"formula": "Ag2SnTe2S", "space_group": "Cmc2_1", "property": "point defect", "of": {"defect": "S on Te's site"}, "method": {"name": "DD-RSH-CAM supercell at one k-point, with the atoms held where r²SCAN+rVV10 left them after a search in PBEsol, and corrected for its size", "program": "VASP 6.6.1, with our DFT code for the band gap and the permittivities, and pydefect 0.10.1 for the correction"}, "notes": ["Those differ slightly, which adds to the error of any difference between the runs, and can by itself fail a check.", "An electron that might trap itself beside it wasn't sought. Only the nearest neighbours are listed, so longer bonds may be left out.", "The remaining notes are on the crystal's structure and ground state.", "r²SCAN+rVV10 puts Cu's and Ag's filled d levels too high, so such a compound's gap is typically 0.6 to 1.1 eV too narrow, and can close."], "caution": "Some of these results are doubtful; see the notes after them.", "values": {"host_band_gap_eV": 0.7, "stable_charges": [0], "transition_levels": []}, "structure": {"cell": {"a": 13.343, "b": 7.507, "c": 7.085}, "sites": [["Ag", "8b", 0.1448, 0.1743, 0], ["Sn", "4a", 0, 0.3425, 0.4975], ["Te", "8b", 0.1694, 0.1762, 0.6142], ["S", "4a", 0, 0.3503, 0.1368]], "relaxed_in": "r²SCAN+rVV10", "starting_structure": "a calculated one from the Alexandria database"}, "ground_state": {"method": "r²SCAN+rVV10", "program": "our DFT code", "energy_above_hull_meV_per_atom": 72, "magnetic_order": "none"}, "notes_on_the_results": {"notes": ["Charges from +2 to −2 were calculated, in a supercell of 48 atoms whose images lie 10.3 Å apart. There, at one mean-value k-point, away from Γ, VASP relaxed 17 defect structures with PBEsol, and then, with r²SCAN+rVV10, the best at each charge that the defect held. A relaxation stops, often at its first step in the second functional, once it is predicted to gain under 4 meV more in the first or 8 meV in the second, and that gain is counted. One that runs out of steps may have up to 50 meV left. The size correction (after Kumagai and Oba) uses a static permittivity of 12.3 to 13.9 by axis, from our DFT code's perturbation theory with r²SCAN. That functional gives this crystal a direct gap of only 0.28 eV, so the permittivity is a rough one, from a coarse k-mesh that avoids the points of high symmetry.", "VASP then ran DD-RSH-CAM on three of the defect's structures and on the perfect cell, with the atoms held. Those are the states that were stable in r²SCAN or might become so, and the hybrid hasn't tested any other charge. The valence-band top is the perfect cell's highest level, moved by r²SCAN's step from its k-point to the true top, and the gap of 0.7 eV is DD-RSH-CAM's by our DFT code. These values leave out spin–orbit coupling, which narrows the ground state's gap by 0.04 eV. DD-RSH-CAM's share of exact exchange falls from 100% at short range to 8% at long range, which is the inverse of the crystal's electronic permittivity, and is half way between at 0.4 Å.", "The defect is neutral at every Fermi level, with no level found in the gap. No positive state was found to be stable in the gap. No negative state was found to be stable in the gap (though the crossing (0/−2) lies only 0.13 eV inside the conduction band).", "Counting from the valence-band top, the study from r²SCAN+rVV10's energies, in HSE06's gap of 0.6 eV, has no level in the gap.", "At a charge of 0, it has 1 Sn at 2.41 Å and 3 Ag at 2.53 to 2.65 Å, where Te had 1 Sn at 2.71 Å and 3 Ag at 2.75 to 2.84 Å.", "At a charge of −2 at least one starting structure didn't settle, or rearranged the whole cell, and is left out."], "on_the_method": {"known_error": "This sort of defect wasn't checked systematically, but donors' levels deeper than 0.1 eV were 0.4 eV from measured ones on average, and anion vacancies' 0.2 eV."}}, "run_times": {"this_property": ["Our DFT code, r²SCAN DFPT permittivity and Born charges with their ground state (12 atoms, 120 k-points, further k-points of its own for the field's response): 3.5 min on 16 vCPUs (AMD EPYC).", "Our DFT code, RPA@r²SCAN dielectric matrix at one q-point with its ground state (12 atoms, 2 k-points, 1,480 empty bands, 150 eV screening cutoff): 47 s on 16 vCPUs (AMD EPYC).", "Our DFT code, DD-RSH-CAM single point, 2 runs (12 atoms, 48 k-points): 3.8 to 4.0 min each on 16 vCPUs (AMD EPYC).", "Our DFT code, DD-RSH-CAM's screened stand-in single point with band energies, 2 runs (12 atoms, 48 k-points): 4.9 min (bands at 3 k-points) and 5.5 min (bands at 4 k-points) on 16 vCPUs (AMD EPYC).", "Our DFT code, r²SCAN single point, 2 runs (12 atoms): 15 s (36 k-points) and 29 s (120 k-points) on 4 vCPUs (AMD EPYC).", "Our DFT code, r²SCAN single point with band energies (12 atoms, 72 k-points, bands at 85 k-points): 23 s on 16 vCPUs (AMD EPYC).", "Our DFT code, r²SCAN single point with band energies, 2 runs (12 atoms, 72 k-points): 23 s (bands at 4 k-points) and 27 s (bands at 12 k-points) on 4 vCPUs (AMD EPYC).", "Our DFT code, HSE06 single point with band energies, 2 runs (12 atoms, 48 k-points): 3.9 min (bands at 3 k-points) and 4.5 min (bands at 4 k-points) on 16 vCPUs (AMD EPYC).", "Our DFT code, HSE06 single point (12 atoms, 48 k-points): 3.8 min on 16 vCPUs (AMD EPYC).", "Our DFT code, r²SCAN single point with band energies (12 atoms, 64 k-points, bands at 4 k-points): 20 s on 4 vCPUs (AMD EPYC).", "Our DFT code, r²SCAN DFPT permittivity and Born charges with their ground state (12 atoms, 3×3×3 k-mesh): 4.3 min on 16 vCPUs (AMD EPYC).", "Our DFT code, r²SCAN DFPT Γ-point phonons with their ground state (12 atoms, 3×3×3 k-mesh): 34 min on 16 vCPUs (AMD EPYC).", "pydefect, finite-size charge corrections, 17 runs: 2 to 3 s each on 4 vCPUs (AMD EPYC), summing to 48 s.", "Its runs, timed or not, include those on the perfect crystal, and the semilocal search for the defect's structures."]}}